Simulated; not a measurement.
{"formula": "C15H16N2S", "space_group": "P-1", "property": "band gap", "method": {"name": "HSE06, without phonons or spin–orbit coupling, but for the values that name the coupling", "program": "dft", "known_error": "In our tests on crystals of molecules or rare-gas atoms, HSE06's gap was 2 to 4.6 eV narrower than our G₀W₀'s and 3.8 narrower than one measured band gap, though 0.3 above one edge of absorption."}, "notes": ["Coordinates of k are in the reciprocal axes of the conventional cell."], "structure": {"cell": {"a": 8.284, "b": 8.803, "c": 9.782, "alpha": 111.75, "beta": 99.16, "gamma": 96.72}, "sites": [["C", "2i", 0.004, 0.4888, 0.2135], ["C", "2i", 0.0167, 0.1261, 0.8473], ["C", "2i", 0.0436, 0.6869, 0.6535], ["C", "2i", 0.0765, 0.113, 0.7191], ["C", "2i", 0.1069, 0.614, 0.7498], ["C", "2i", 0.1268, 0.3438, 0.4045], ["C", "2i", 0.1253, 0.1516, 0.9809], ["C", "2i", 0.1756, 0.5209, 0.2718], ["C", "2i", 0.2363, 0.4484, 0.369], ["C", "2i", 0.2474, 0.1265, 0.7251], ["C", "2i", 0.2906, 0.6505, 0.8144], ["C", "2i", 0.2963, 0.1722, 0.4957], ["C", "2i", 0.2928, 0.632, 0.231], ["C", "2i", 0.2953, 0.1644, 0.9866], ["C", "2i", 0.3565, 0.1522, 0.8597], ["H", "2i", -0.0112, 0.0875, 0.6147], ["H", "2i", 0.0437, 0.4562, 0.8636], ["H", "2i", 0.1165, 0.8886, 0.1598], ["H", "2i", 0.0785, 0.1606, 0.0802], ["H", "2i", 0.1275, 0.7677, 0.6237], ["H", "2i", 0.1197, 0.2872, 0.5903], ["H", "2i", 0.3133, 0.762, 0.3112], ["H", "2i", 0.2433, 0.6279, 0.1192], ["H", "2i", 0.3252, 0.5674, 0.869], ["H", "2i", 0.3295, 0.779, 0.8984], ["H", "2i", 0.3685, 0.4731, 0.4169], ["H", "2i", 0.3616, 0.6392, 0.727], ["H", "2i", 0.3792, 0.184, 0.0912], ["H", "2i", 0.4152, 0.0399, 0.5939], ["H", "2i", 0.4143, 0.5954, 0.2322], ["H", "2i", 0.4887, 0.1611, 0.8624], ["N", "2i", 0.1834, 0.2724, 0.5074], ["N", "2i", 0.3178, 0.1025, 0.5978], ["S", "2i", 0.41, 0.1305, 0.3618]], "relaxed_in": "r²SCAN+rVV10", "starting_structure": "a measured one from the Crystallography Open Database"}, "values": {"band_gap_eV": 4.06, "gap_type": "indirect", "valence_top_at": "zone-boundary point k = (0, 0.5, 0)", "conduction_bottom_at": "zone-boundary point k = (0, 0, 0.5)", "least_direct_gap_eV": 4.2, "least_direct_gap_at": "zone-boundary point k = (0, 0, 0.5)", "band_gap_with_spin_orbit_eV": 4.05}, "ground_state": {"method": "r²SCAN+rVV10", "program": "dft", "energy_above_hull_meV_per_atom": 146, "band_gap_eV": 3.28, "magnetic_order": "none"}, "notes_on_the_results": {"notes": ["The gap with spin–orbit coupling is HSE06's, less the 0.01 eV that the coupling takes from the gap in r²SCAN on this structure.", "The remaining notes are on the crystal's structure and ground state.", "Its volume ends 10% smaller than in the measured structure from which it began. The calculation leaves out thermal and zero-point expansion."]}, "run_times": {"this_property": ["HSE06 single point with band energies (68 atoms, 12 k-points, bands at 9 k-points): 44 s on 32 vCPUs (Intel Xeon).", "r²SCAN single point, 2 runs (68 atoms): 11 s (18 k-points) and 33 s (80 k-points) on 16 vCPUs (Intel Xeon).", "r²SCAN single point with band energies, 3 runs (68 atoms, 18 k-points): from 29 s (bands at 30 k-points) to 63 s (bands at 76 k-points) on 16 vCPUs (Intel Xeon), summing to 2.0 min.", "r²SCAN+SOC single point with band energies (68 atoms, 18 k-points, with a search for the band edges over many further k-points): 35 s on 16 vCPUs (Intel Xeon).", "Together these used 77 vCPU-minutes.", "Of these, the runs added for a study of the band edges with spin–orbit coupling (methods run: r²SCAN, r²SCAN+SOC) used 54 vCPU-minutes.", "A calculation may also rest on runs that weren't added for it."]}}